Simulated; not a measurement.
{"formula": "HgAl2S4", "space_group": "I-4", "property": "surface energy and band edges", "of": {"face": "(1 0 1)", "terminations": ["S, with Al at 0.51 Å and S at 1.26 Å beneath it as cut", "Hg, with S at 0.64 Å beneath it as cut"]}, "method": {"name": "r²SCAN on a slab", "program": "dft"}, "notes": ["The cut breaks 6.1 Hg–S (2.56 Å) and 3.1 Al–S (2.26 Å) bonds per nm², for the two new faces together.", "The slab's two sides differ, so its energy and stress are their means, and any pair of numbers is in the order of the terminations.", "The slab is bare and stoichiometric. A learned potential (PET-OMat) chose its cut.", "The values leave out spin–orbit coupling.", "The remaining notes are on the crystal's structure and ground state.", "The gap in r²SCAN is typically 20 to 30% too narrow, by our tests."], "caution": "Some of these results are doubtful; see the notes after them.", "values": {"mean_surface_energy_J_per_m2": null, "ionisation_energy_eV": null, "electron_affinity_eV": null}, "structure": {"cell": {"a": 5.581, "c": 10.233}, "sites": [["Hg", "2a", 0, 0, 0], ["Al", "2b", 0, 0, 0.5], ["Al", "2c", 0, 0.5, 0.25], ["S", "8g", 0.2331, 0.2199, 0.6352]], "relaxed_in": "r²SCAN", "starting_structure": "a measured one from the Crystallography Open Database", "slab": {"atoms": 35, "thickness_A": 24.5, "surface_cell": {"a": 5.58, "b": 6.46, "gamma": 115.6}}}, "ground_state": {"method": "r²SCAN", "program": "dft", "energy_above_hull_meV_per_atom": 0, "magnetic_order": "none"}, "notes_on_the_results": {"notes": ["As cut, the slab has an electric field inside, from a polar cut or from charge that passes between its sides, and it wasn't relaxed. Another termination of this face needn't have one. Such a field tilts a slab's levels, and makes its energy depend on its thickness. So its figures are unreliable, and none is given as a value."], "on_the_method": {"known_error": "None applies, since it gives no value."}}, "run_times": {"this_property": ["The learned potential PET-OMat, first guess at the structure, which DFT may not use (7 atoms): 9 s on 4 vCPUs (Intel Xeon).", "The learned potential PET-OMat, screening and relaxations of candidate slabs, 4 runs (at most 128 atoms): from 49 s (1 face) to 4.2 min (13 faces) on 16 vCPUs, summing to 7.7 min.", "r²SCAN single point, 14 runs: from 13 s (42 atoms, 9 k-points, cell with vacuum) to 98 s (35 atoms, 90 k-points, cell with vacuum) on 16 vCPUs, summing to 9.0 min.", "r²SCAN single point, 7 runs: from 10 s (7 atoms, 80 k-points) to 47 s (28 atoms, 8 k-points, cell with vacuum) on 4 vCPUs (Intel Xeon), summing to 2.7 min.", "r²SCAN relaxation in a fixed cell, 4 runs (cell with vacuum): from 16 s (28 atoms, 6 k-points, 6 steps) to 35 s (56 atoms, 9 k-points, 5 steps) on 16 vCPUs, summing to 1.7 min.", "r²SCAN single point with band energies, 2 runs (cell with vacuum): 36 s (56 atoms, 9 k-points, bands at 20 k-points) and 53 s (42 atoms, 8 k-points, bands at 18 k-points) on 16 vCPUs.", "r²SCAN single point with band energies (7 atoms, 4×4×4 k-mesh, bands at 1 k-point): 6 s on 4 vCPUs (Intel Xeon).", "HSE06 single point with band energies (7 atoms, 4×4×4 k-mesh, bands at 1 k-point): 10 s on 16 vCPUs (AMD EPYC).", "HSE06 single point, 2 runs (cell with vacuum): 43 s (28 atoms, 6 k-points) and 1.8 min (42 atoms, 4 k-points) on 16 vCPUs.", "Together these used 6.2 vCPU-hours.", "These runs were for 5 cuts of its faces together."]}}